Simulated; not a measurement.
{"formula": "Sc4Ag3Au2", "space_group": "P-3m1", "property": "plasma frequency and Fermi velocity", "method": {"name": "r²SCAN", "program": "The DFT code and BoltzTraP2 26.3.1", "known_error": "In our tests on 28 metals, its plasma frequencies missed the measured ones by 13% in the median and were mostly too high, most of all in the magnets Fe and FeSn, at 1.7 and 2.6 times the measured."}, "notes": ["BoltzTraP2 interpolated the bands from 2574 irreducible k-points. The sums over the Fermi surface are at 300 K, without spin–orbit coupling. The plasma frequency is Drude's, unscreened. All electrons are taken to have one mean free path λ, which isn't calculated. Correlations that make electrons heavier are left out."], "structure": {"cell": {"a": 4.734, "c": 9.03}, "sites": [["Sc", "2c", 0, 0, 0.3333], ["Sc", "2d", "1/3", "2/3", 0.1216], ["Ag", "1a", 0, 0, 0], ["Ag", "2d", "1/3", "2/3", 0.4907], ["Au", "2d", "1/3", "2/3", 0.8144]], "relaxed_in": "r²SCAN", "starting_structure": "a calculated one from the Alexandria database"}, "values": {"plasma_frequency_eV": 3.0, "rms_fermi_velocity_1e5_m_per_s": 3.01, "resistivity_times_mean_free_path_1e-16_ohm_m2": 18.2, "lowest_plasma_frequency_eV": 2.94, "highest_plasma_frequency_eV": 3.03, "resistivity_times_mean_free_path_along_best_axis_1e-16_ohm_m2": 15.9, "resistivity_times_mean_free_path_along_worst_axis_1e-16_ohm_m2": 19.5}, "ground_state": {"method": "r²SCAN", "program": "dft", "energy_above_hull_meV_per_atom": 79, "magnetic_order": "none"}, "notes_on_the_results": {"notes": ["The plasma frequency is 3.03 eV in the ab plane and 2.94 along c, with a root mean square of 3.00. On their own k-mesh, these sums have 0.74 states per eV and atom at the Fermi level.", "The resistivity times λ is 19.5 × 10⁻¹⁶ Ω m² in the ab plane and 15.9 along c, with a harmonic mean of 18.2."]}, "run_times": {"this_property": ["r²SCAN single point with band energies (9 atoms, 375 k-points, bands at 58 k-points): 23 s on 4 vCPUs (Intel Xeon).", "r²SCAN single point with band energies, 9 runs (9 atoms, 375 k-points): from 18 s (bands at 320 k-points) to 45 s (bands at 1,287 k-points) on 16 vCPUs, summing to 3.9 min.", "BoltzTraP2, band interpolation and Boltzmann transport, 5 runs (9 atoms, 6 bands): from 3 s (58 irreducible k-points) to 44 s (2,574 irreducible k-points) on 4 vCPUs (AMD EPYC), summing to 65 s.", "Together these used 67 vCPU-minutes."]}}